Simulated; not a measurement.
{"formula": "V6GaAl2", "space_group": "P-1", "property": "orbital make-up of the electronic states", "method": {"name": "r²SCAN, with Löwdin's projections of the states", "program": "our DFT code", "known_error": "In our tests on 61 crystals, our DFT code and VASP agreed within 0.05 eV on a centre and 1 point on a share nine times in ten, but another choice of orbitals often changes a share by 10 to 60% of itself, and typically moves a centre by 0.1 eV, or by 0.3 for an early metal's d and 0.7 for a metal's p."}, "notes": ["Our DFT code projects the states on free atoms' orbitals, made orthogonal by Löwdin's method, and our own script averages over energy, so counts and shares are approximate.", "A shell's centre is the mean energy of the middle 80% of its filled states, over all its element's atoms, and its marks are the means around their 10% and 90% points. Its count includes its share of the bonds, so a formally empty shell has one too.", "Energies are from the Fermi level, and states are counted down to −17 eV. A shell may have gaps between its marks, so its centre is a mean and needn't be a level. Weight in a distant band can pull a mark far out, and the centre too.", "Densities of states are of both spins, and are converged to about 5%, except beside narrow peaks and in dips. Those at the Fermi level are averaged over about 0.1 eV, so beside a steep edge they take in its tail.", "The rest of the states lies in shells that aren't named, such as most elements' outer s, or in no orbital, as between the atoms. Most metals' empty p shells aren't projected on, so their neighbours' counts and shares take in part of that weight."], "caution": "The crystal's structure or ground state is in some doubt; see the notes after the results.", "values": {"filled_shells": {"V 3d": {"electrons_per_atom": 4.0, "centre_eV": -1.48, "lower_mark_eV": -3.2, "upper_mark_eV": -0.4}, "Ga 4s": {"electrons_per_atom": 1.1, "centre_eV": -7.13, "lower_mark_eV": -10.1, "upper_mark_eV": -2.6}, "Ga 4p": {"electrons_per_atom": 2.5, "centre_eV": -3.7, "lower_mark_eV": -7.9, "upper_mark_eV": -1.0}, "Al 3p": {"electrons_per_atom": 2.5, "centre_eV": -3.28, "lower_mark_eV": -6.9, "upper_mark_eV": -0.9}}, "states_at_the_fermi_level_per_eV_per_atom": 0.79, "mean_states_per_eV_per_atom_in_ranges_from_the_fermi_level": {"−1.5 to 0 eV": 1.16, "−0.3 to 0 eV": 0.82, "0 to 0.3 eV": 0.67, "0 to 1.5 eV": 0.7}, "shares_at_the_fermi_level_percent": {"V 3d": 87, "Al 3p": 3, "Ga 4p": 2, "the rest": 7}, "states_at_the_fermi_level_per_eV_per_atom_of_its_element": {"V 3d": 1.02, "Ga 4s": 0.025, "Ga 4p": 0.14, "Al 3p": 0.12}}, "structure": {"cell": {"a": 2.606, "b": 6.756, "c": 7.335, "alpha": 98.65, "beta": 92.6, "gamma": 101.12}, "sites": [["V", "2i", 0.058, 0.3176, 0.5575], ["V", "2i", 0.2095, 0.6747, 0.1097], ["V", "2i", 0.3411, 0.9971, 0.6669], ["Ga", "1a", 0, 0, 0], ["Al", "2i", 0.41, 0.3544, 0.2327]], "relaxed_in": "r²SCAN", "starting_structure": "a calculated one from the Alexandria database"}, "ground_state": {"method": "r²SCAN", "program": "our DFT code", "energy_above_hull_meV_per_atom": 97, "magnetic_order": "antiferromagnetic", "kind_of_order_is_decided_in_this_method": false}, "notes_on_the_results": {"notes": ["Within 1.5 eV of the Fermi level the density of states, per eV and atom and averaged over about 0.1 eV, is highest (1.36) at −1.15 eV. Within 1.5 eV of the Fermi level it is lowest (0.56) at +0.40 eV.", "The remaining notes are on the crystal's structure and ground state.", "The magnetic order is undecided, since the lowest states are too close to rank with confidence. DFT often gives a metal weak moments that the real one lacks, so this one's may not be real."]}, "run_times": {"this_property": ["Our DFT code, r²SCAN single point with density of states (18 atoms, 210 k-points, 1,170-point k-mesh for the density of states, spin-polarised): 11 min on 16 vCPUs (AMD EPYC)."]}}